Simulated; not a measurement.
{"formula": "Ta2Cr3Co", "space_group": "R-3m", "property": "magnetic moments under pressure", "method": {"name": "r²SCAN, from cells of slightly less and more volume with the shape and atoms relaxed, at 0 K", "program": "dft", "known_error": "In our tests of r²SCAN on three strongly magnetic metals, the net moment's fall with pressure was within 12% of the measured one in two of them, but three times too small in YFe₂, and in 29 crystals whose d ln m/d ln V was 1 or more, another meta-GGA found no magnetic order in half, and typically differed by a factor of two in the rest."}, "notes": ["The values leave out spin–orbit coupling.", "The remaining notes are on the crystal's structure and ground state.", "r²SCAN puts the magnetic metals Cr, Fe and Co too low in energy beside many of their compounds, so one that has been made can seem unstable, most of all where that element is among its competing phases.", "r²SCAN can give a metal moments that are too large, or that the real one lacks, and can choose the wrong order."], "values": {"log_moment_slope_with_log_volume": 2.95, "hydrostatic_bulk_modulus_GPa": 232}, "structure": {"cell": {"a": 4.808, "c": 12.128}, "sites": [["Ta", "6c", 0, 0, 0.3762], ["Cr", "9d", 0.5, 0, 0.5], ["Co", "3a", 0, 0, 0]], "relaxed_in": "r²SCAN", "starting_structure": "a calculated one from the Alexandria database"}, "ground_state": {"method": "r²SCAN", "program": "dft", "energy_above_hull_meV_per_atom": 112, "magnetic_order": "ferromagnetic"}, "notes_on_the_results": {"notes": ["With 2% less and more volume (steps of 0.02 in ln V), and the shape and atoms relaxed, in the same magnetic order, the pressure changes by +4.81 and −4.46 GPa, which is a bulk modulus of 232 GPa. Each 1% of volume changes a by 0.40% and c by 0.20%.", "The integral of the spin density's size, which is 0.66 μB per atom, changes by −6.03% when squeezed and by +5.75% when stretched, so d ln m/d ln V is 2.95. The net moment changes by −0.184 and +0.161 μB per formula unit."]}, "run_times": {"this_property": ["r²SCAN relaxation in a fixed cell, 7 runs (6 atoms, 10×10×10 k-mesh, spin-polarised): from 9 s (1 step) to 16 s (3 steps) on 16 vCPUs (AMD EPYC), summing to 73 s."]}}